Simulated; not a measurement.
{"material": "amorphous Si₅₀Al₂₉B₂₁ oxide", "nominal_atomic_percent": {"Al": 10.55, "B": 7.64, "O": 63.64, "Si": 18.18}, "how_its_cells_were_made": "The learned potential PET-MAD-S 1.6 cooled 6 melts of about 99 atoms (starting temperature 4200 to 4500 K) at 110 to 120 K/ps, with its pressure corrected to DFT's, to 45% of their starting temperature, and then to 300 K in a few ps. VASP, in r²SCAN+rVV10 without spin, then relaxed each glass's atoms and volume at 0 K. Springs kept the hot anions from pairing. So fast a quench leaves more disorder than a real glass has, and the composition may really crystallise or unmix.", "cell": "Number 6 of 6. One cell's values scatter about the glass's.", "atoms_in_the_cell": {"Al": 11, "B": 7, "O": 63, "Si": 18}, "structure": {"method": "A learned potential's quench, last relaxed in r²SCAN+rVV10 by our DFT code.", "cubic_cell_side_angstrom": 11.279, "positions_angstrom": {"Al": [[7.75, 7.85, 0.35], [4.96, 5.82, 4.91], [10.62, 0.19, 5.77], [8.91, 9.46, 4.04], [4.24, 4.42, 2.77], [6.07, 6.22, 1.96], [9.47, 3.99, 10.14], [7.77, 11.2, 10.97], [10.91, 6.7, 6.98], [3.27, 1.57, 11.07], [7.66, 7.28, 5.94]], "B": [[4.83, 4.13, 0.01], [5.48, 0.69, 9.31], [5.37, 6.29, 10.59], [0.22, 9.41, 2.74], [9.89, 1.48, 10.32], [2.81, 0.6, 9.07], [0.2, 4.61, 0.64]], "O": [[10.15, 1.63, 0.36], [2.72, 3.78, 2.68], [7.35, 0.25, 6.57], [4.5, 7.29, 10.3], [0.48, 3.85, 4.03], [10.78, 7.02, 8.82], [4.95, 10.66, 6.86], [11.21, 9.58, 9.16], [5.19, 1.71, 5.7], [3.28, 0.06, 3.77], [9.43, 0.1, 10.02], [7.13, 8.87, 6.31], [9.02, 7.03, 7.2], [7.55, 9.67, 0.62], [5.03, 3.96, 4.34], [10.9, 8.04, 11.22], [3.88, 9.23, 8.8], [9.71, 2.4, 9.4], [4.75, 6.12, 3.15], [7.7, 1.17, 0.86], [8.53, 7.66, 4.31], [6.41, 6.18, 5.7], [3.1, 8.95, 6.32], [1.88, 7.89, 9.92], [8.51, 3.68, 0.3], [4.13, 0.58, 9.73], [9.2, 2.55, 2.63], [6.6, 8.01, 2.03], [9.64, 1.26, 4.87], [5.27, 10.45, 2.1], [1.97, 1.25, 9.89], [3.21, 6.84, 7.97], [0.34, 5.82, 1.33], [9.36, 10.05, 5.66], [7.5, 5.62, 2.77], [10.62, 0.28, 7.52], [7.52, 10.15, 3.34], [5.21, 4.57, 1.3], [5.09, 1.74, 3.0], [6.42, 0.0, 9.93], [0.9, 11.23, 5.09], [8.43, 7.7, 10.0], [6.45, 6.58, 0.14], [10.11, 5.81, 3.61], [10.26, 9.79, 3.08], [9.21, 3.81, 4.92], [3.41, 6.38, 5.47], [1.27, 10.25, 2.65], [0.44, 8.08, 2.42], [5.69, 1.49, 8.23], [1.24, 1.6, 3.02], [2.61, 11.24, 7.89], [1.06, 7.5, 6.55], [5.09, 5.01, 10.26], [9.22, 7.24, 1.63], [8.72, 9.83, 8.17], [10.99, 4.64, 10.68], [4.15, 3.03, 11.1], [0.57, 3.49, 1.32], [7.24, 2.34, 4.32], [3.38, 0.72, 1.24], [8.78, 5.2, 9.1], [10.93, 5.26, 6.12]], "Si": [[1.24, 3.18, 2.77], [1.64, 0.18, 3.69], [10.55, 4.66, 4.7], [6.65, 9.65, 2.11], [8.06, 10.09, 6.71], [10.06, 10.62, 8.65], [9.06, 6.74, 8.89], [8.84, 2.42, 4.2], [5.66, 2.43, 4.35], [8.82, 2.31, 1.1], [3.36, 7.78, 9.26], [10.93, 7.24, 1.34], [4.26, 0.4, 2.52], [2.67, 7.36, 6.49], [3.6, 10.02, 7.4], [0.31, 8.15, 9.78], [8.76, 6.5, 3.12], [5.82, 0.74, 6.8]]}}, "density": {"method": "The volume that VASP's r²SCAN+rVV10 gave after the learned potential's quench.", "known_error": "It was 4% from the measured density (root mean square) in 45 oxide glasses and dense films.", "g_per_cm3": 2.18}, "thermal_conductivity": {"method": "Calculated by the harmonic theory of Allen and Feldman, in r²SCAN+rVV10 without spin, by our plane-wave PAW DFT code. That relaxed the cell's atoms again at its volume, to 0.003 eV/Å, and found its force constants by perturbation theory, at 500 eV and Γ. They were interpolated to 4×4×4 wavevectors, with the long-ranged forces of the Born charges. A mode's diffusivity sums its couplings to the others by the heat flux, and we gave that sum's delta function a Gaussian's standard deviation of 1.6 meV, which is four spacings of the lower half of the modes. The modes have Bose–Einstein statistics, and the structure is frozen at every temperature. Anharmonicity, the long free paths of sound waves, any electrons' heat and a film's interfaces are left out.", "known_error": "It usually reads low, and it failed its check on films. For about 55 bulk oxide glasses at room temperature, it gave a median 0.8 of the measured value, and 0.65 to 1.1 for eight in ten. About a quarter of those were measured as diffusivities, which we multiplied by our own heat capacities. For 19 oxide and nitride films the median was 0.8 too, but that range was 0.5 to 1.6, and it predicted the changes between one laboratory's films no better than assuming none. In–Zn and In–Ga–Zn oxides read 0.45 to 0.75, and no oxide of Hf or Zr could be checked. Other temperatures are nearly unchecked, and the cold values can be much lower still, as Si₃N₄'s was at 100 K.", "at_300_k_w_per_m_k": 0.829, "along_x_y_and_z_at_300_k_w_per_m_k": [0.787, 0.902, 0.799], "by_temperature_w_per_m_k": {"100 K": 0.413, "150 K": 0.571, "200 K": 0.684, "250 K": 0.767, "300 K": 0.829, "400 K": 0.914, "500 K": 0.967, "600 K": 1.0}}, "dielectric_response": {"method": "Perturbation theory in r²SCAN+rVV10 by our DFT code, on a shifted 2×2×2 mesh, with the ions' part from the harmonic modes at Γ. One soft mode can dominate that part in a cell.", "known_error": "These weren't themselves checked against measurements. In 356 oxide cells both constants were a median 2% above those of a method in VASP, whose static constant erred by about 25% against measured oxides. That one was 1.6 to 1.8 times too high for five of nine films with much La or Zr, and only 0.4 to 0.6 of the four highest measured constants, those of Nb₂O₅, SrTa₂O₆, LaLuO₃ and a bismuth borate.", "electronic_dielectric_constant": 2.18, "static_dielectric_constant": 4.17, "mean_born_charges_e": {"Al": 2.64, "B": 2.09, "O": -1.6, "Si": 3.16}}, "run_times": ["r²SCAN+rVV10 relaxation, perturbation theory with a field and Allen–Feldman sums in our DFT code (99 atoms): 368 s on 16 vCPUs (AMD EPYC)."]}